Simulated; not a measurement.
{"title": "C₂H₅* → C₂H₅(g), at a surface Ga atom on GaSb(110)", "sort": "desorption of a radical", "process": "epitaxy on GaSb from the vapour, or its doping, pretreatment or contamination", "equation": "C₂H₅* → C₂H₅(g)", "surface": "GaSb(110): unreconstructed, and the face of cleavage rather than the usual one of growth. It is clean but for the reacting site. The site is two bonded surface atoms (Ga and Sb), of which the first bears C₂H₅ and the second nothing. The step takes place at the first of those two atoms. In the equation, * marks a group on the surface.", "series": [{"series": "desorption of a radical, as the reaction changes (crystal: GaSb; face: (110); cover of the other sites: none; other atom's group: nothing; at a surface Ga atom)", "what_changes": "the reaction", "here": "C₂H₅* → C₂H₅(g)"}, {"series": "desorption of a radical, as the crystal changes (reaction: C₂H₅* → C₂H₅(g); face: (110); cover of the other sites: none; other atom's group: nothing)", "what_changes": "the crystal", "here": "GaSb, at a surface Ga atom"}], "method": {"slab": "The slab has 5 atomic layers, and was built at the bulk's r²SCAN+rVV10 lattice constants. Its lowest layer is held, as is the underside's ending of H. The top's reconstruction and cover were chosen, and weren't tested against others. For this record DFT relaxed all but the 24 held atoms of the slab's 79 (Ga₃₀Sb₃₀C₂H₁₇), in a periodic cell of 12.95 by 12.21 Å at 90° (1.58 nm²) that is 27.5 Å high.", "dft": "Plane-wave PAW DFT in our DFT code, with a cutoff of 510 eV (around which the plane waves fade out), a 2×2 mesh of k-points shifted from Γ by 0.5 and 0.5 of a step, Gaussian smearing of 0.02 eV and a dipole correction. Each gas is one molecule in a box, at the same cutoff. Structures were converged on r²SCAN+rVV10's own forces, to 0.03 eV/Å unless a doubt says otherwise, by our optimiser, in which a learned potential only chooses the next point. Each energy is then a single point with a search for lower electronic states, magnetic ones included. The values in HSE06-D3(BJ), rev-vdW-DF2, RPBE and ωB97M-V are such single points on r²SCAN+rVV10's structures, and not those methods' own minima or saddles. RPBE has no dispersion term, so can put a state that dispersion binds, as it does a large adsorbed molecule, far too high.", "search": "Where a state's sites or forms were searched, that was done with the potential PET-MAD (PET-MAD-S 1.6, learned from r²SCAN without spin), with D3(BJ) added. DFT relaxed the lowest few, and its lowest is given, passing over any that were seen to have split or swapped atoms. A lower form may exist."}, "known_errors": ["Too few measurements were found to check this sort of step. Against the measured barrier to methyl's desorption from GaAs(001), whose face and coverage needn't be ours, r²SCAN+rVV10 was 0.37 eV too low (19% of its size). On the same structures the error was 0.26 eV (13%) in HSE06-D3(BJ), 0.36 eV (18%) in rev-vdW-DF2, 0.74 eV (38%) in RPBE.", "On our structures, mostly of non-metals, VASP's single points repeated 133 of r²SCAN+rVV10's barriers to 0.008 eV on average (1% of their mean size), and 159 reaction energies to 0.012 eV (1%). A finer k-mesh moved such values by under 0.01 eV on average (under 1%), and by 0.17 eV at most.", "Energies are electronic ones, extrapolated to no smearing, with no zero-point, thermal or entropy terms and no spin–orbit coupling. They hold for this slab and coverage, and the slab's size wasn't varied for this case."], "values": [{"quantity": "desorption energy", "definition": "The energy that it takes to break the Ga–C bond and carry the radical to the gas, with the surface relaxed before and after. No path between the two was calculated.", "eV": {"r²SCAN+rVV10": 1.33, "HSE06-D3(BJ)": 1.3, "rev-vdW-DF2": 1.47, "RPBE": 0.96}, "agreement": "The slab's 3 methods with dispersion agree on the sign, and span 0.17 eV, or 13% of r²SCAN+rVV10's value. RPBE, without dispersion, has the same sign as r²SCAN+rVV10."}], "notes": ["HSE06-D3(BJ)'s values are less sure, since the program warned of the state “the surface before” (gap may close)."], "states": {"about": "All of these are r²SCAN+rVV10's, unless a key names another method. An atom's number is its place in the cell, and a bonded neighbour is any atom within about 1.3 times the sum of the covalent radii, which at a saddle can be a mere contact. Atoms' moments are Hirshfeld's. A slab's gap and edges are those of the whole thin slab at its k-points, surface states and underside included, so they aren't the material's own. Those points omit Γ, so they can overstate even the slab's gap, and serve only to compare states. Where a molecule has no bound empty level, its LUMO is a state of its box. The dipole is the whole cell's, and is positive where its positive end is on top.", "each": [{"state": "the surface before", "formula": "Ga₃₀Sb₃₀C₂H₁₇", "forms_relaxed_by_dft": 2, "bonded_neighbours_Å": {"Ga8": "C73 1.99, Sb20 2.67, Sb5 2.69, Sb4 2.69", "C73": "H79 1.09, H78 1.09, C74 1.52, Ga8 1.99"}, "bader_charges_e": {"Ga8": 0.64, "C73": -0.33}, "moments_muB": {"cell": 0.99, "Sb4": 0.11}, "gap_eV": {"r²SCAN+rVV10": 0.07, "HSE06-D3(BJ)": 0.16}, "band_edges_from_the_vacuum_eV": {"HSE06-D3(BJ)": {"highest_filled": -5.23, "lowest_empty": -5.07}}, "dipole_e_Å": -0.09, "positions_Å": "Sb4 2.20 4.34 16.24; Sb5 6.44 4.34 16.25; Ga8 4.32 5.99 16.14; Sb20 4.31 7.48 13.92; C73 4.29 7.14 17.76; C74 4.35 6.35 19.06; H78 5.14 7.83 17.68; H79 3.38 7.74 17.71"}, {"state": "the surface after", "formula": "Ga₃₀Sb₃₀H₁₂", "forms_relaxed_by_dft": 2, "bonded_neighbours_Å": {"Ga8": "Sb20 2.61, Sb5 2.63, Sb4 2.63"}, "bader_charges_e": {"Ga8": 0.33}, "gap_eV": {"r²SCAN+rVV10": 1.35, "HSE06-D3(BJ)": 1.69}, "band_edges_from_the_vacuum_eV": {"r²SCAN+rVV10": {"highest_filled": -5.06, "lowest_empty": -3.72}, "HSE06-D3(BJ)": {"highest_filled": -5.2, "lowest_empty": -3.51}}, "dipole_e_Å": 0.03, "positions_Å": "Sb4 2.16 4.27 16.28; Sb5 6.48 4.27 16.28; Ga8 4.32 5.57 15.53; Sb20 4.32 7.57 13.85"}, {"state": "C₂H₅ in the gas", "formula": "C₂H₅", "bonded_neighbours_Å": {"C1": "H6 1.08, H7 1.08, C2 1.48"}, "bader_charges_e": {"C1": -0.07}, "moments_muB": {"molecule": 1.0, "C1": 0.74}, "homo_lumo_gap_eV": {"r²SCAN+rVV10": 3.42, "HSE06-D3(BJ)": 4.01}}]}, "run_times": ["relaxations with the learned potential PET-MAD and D3(BJ), 2 runs (72 to 79 atoms): 19 to 30 s each on 8 vCPUs (AMD EPYC).", "r²SCAN+rVV10 relaxation in our DFT code, with the learned potential PET-MAD choosing the steps, 4 runs (72 to 79 atoms): 143 to 553 s each on 16 vCPUs (AMD EPYC, Intel Xeon).", "r²SCAN+rVV10 single point in our DFT code, with a search for lower electronic states, 4 runs (72 to 79 atoms): 198 to 541 s each on 16 vCPUs (Intel Xeon).", "rev-vdW-DF2 single point in our DFT code, with a search for lower electronic states, 2 runs (72 to 79 atoms): 122 to 825 s each on 16 vCPUs (Intel Xeon).", "RPBE single point in our DFT code, with a search for lower electronic states, 2 runs (72 to 79 atoms): 173 to 203 s each on 16 vCPUs (AMD EPYC, AMD EPYC 9755).", "HSE06-D3(BJ) single point in our DFT code, with a search for lower electronic states, 2 runs (72 to 79 atoms): 30 to 35 s each on one H100.", "ωB97M-V single point in our DFT code, with a search for lower electronic states (72 atoms): 83 s on one H100.", "r²SCAN+rVV10 relaxation of a molecule in our DFT code, with the learned potential PET-MAD choosing the steps (7 atoms): 41 s on 8 vCPUs (AMD EPYC).", "r²SCAN+rVV10 single point of a molecule in our DFT code, with a search for lower electronic states (7 atoms): 25 s on 8 vCPUs (AMD EPYC).", "rev-vdW-DF2 single point of a molecule in our DFT code, with a search for lower electronic states (7 atoms): 16 s on 8 vCPUs (AMD EPYC).", "RPBE single point of a molecule in our DFT code, with a search for lower electronic states (7 atoms): 10 s on 8 vCPUs (AMD EPYC).", "HSE06-D3(BJ) single point of a molecule in our DFT code, with a search for lower electronic states (7 atoms): 13 s on 8 vCPUs (AMD EPYC).", "ωB97M-V single point of a molecule in our DFT code, with a search for lower electronic states (7 atoms): 29 s on 8 vCPUs (AMD EPYC)."]}